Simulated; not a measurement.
{"material": "Au(001) on Ta₃N₅(110) (pseudobrookite structure)", "family": "metal films on covalent crystals", "design": {"metal": "Au(001)", "substrate": "Ta3N5(110)"}, "interface": "Au(001) on Ta₃N₅(110) (pseudobrookite structure)", "metal_structure": "fcc", "model": "A clean film on a clean face, at 0 K. It is strained to a common cell with at least six of its atoms to a layer, and never to a smaller one or a multiple of that, even where the two lattices match, so it usually meets the face at many different sites. The work of adhesion is the work to part them, or twice the metal's surface energy if that is less. The contact angle follows from it by the Young–Dupré equation.", "method": "r²SCAN+rVV10 with PAW at 450 eV, in the DFT code. The learned potential PET-MAD searched for the face's reconstruction and the film's placing, and DFT relaxed the lowest that it found, with the ceramic's lower half held and the film's outer layers rigid. There is no dipole correction. Each material's crystal and surface energy, and an insulator's band edges, were calculated once beforehand, and aren't among this design's timed runs.", "check_against_measurements": {"summary": "This method failed its check. The work of adhesion was compared with published wetting, mostly read at second hand. Nearly all is of liquid drops, whose works were divided by 0.78, the median ratio of the liquids' measured tensions to the calculated surface energies. On 27 pairs, changes were 0.65 J/m² off, where 0.45 was allowed and predicting none gives 0.61, and the values were 0.7 J/m² too high on average, perhaps because the measured faces were oxidised. Changes of metal on one crystal were 0.44 off, against 0.70, and changes of crystal 0.92, against 0.36. The angle was not scored, and the height and the barrier are unchecked. Only six of the listed crystals were compared, and no film of Sb, Bi or a compound.", "properties": {}}, "warnings": ["A barrier below about 1 eV may be no barrier at all, since r²SCAN's Fermi level stops near its own conduction edge, which lies up to 0.8 eV below HSE06's."], "work_of_adhesion_J_per_m2": 1.2, "work_to_part_J_per_m2": 1.2, "work_to_part_before_sides_relax_J_per_m2": 1.38, "work_to_part_by_PET_MAD_J_per_m2": 0.67, "given_back_as_sides_relax_J_per_m2": {"film": 0.04, "ceramic": 0.13}, "contact_angle_degrees": 98, "metal_surface_energy_J_per_m2": 1.39, "ceramic_surface_energy_mean_of_both_faces_J_per_m2": 1.48, "first_layer_above_highest_ceramic_atom_angstrom": 1.99, "first_layer_to_nearest_ceramic_atom": {"Au–N": {"least_angstrom": 2.15, "mean_angstrom": 2.74, "film_atoms": 13, "film_atoms_near_the_least": 6, "near_means_within_angstrom": 0.35}, "Au–Ta": {"least_angstrom": 2.8, "mean_angstrom": 3.18, "film_atoms": 13, "film_atoms_near_the_least": 6, "near_means_within_angstrom": 0.35}}, "in_the_top_angstrom_of_a_cell_of_the_bare_face": "5 N and 3 Ta", "area_angstrom2": 112.4, "film_principal_strains": [0.0473, -0.0177], "angle_as_laid_between_film_shortest_in_plane_bond_and_face_shortest_repeat_degrees": 32.0, "k_mesh": [3, 3, 1], "electron_barrier_with_HSE06_edges_eV": 0.61, "ceramic_HSE06_gap_on_its_mesh_eV": 2.29, "barrier_range_over_the_middle_atoms_eV": 0.12, "barrier_definition": "The bulk's HSE06 conduction edge, lined up on the electrostatic potential at the slab's middle atoms, less the slab's r²SCAN+rVV10 Fermi level. The range is the span of those atoms' line-ups. That span is between single sites of a thin, relaxed slab, and isn't the mean's error. In 173 test designs the innermost atoms alone moved the mean by at most about 0.25 eV.", "bulk_HSE06_and_r2SCAN_edges_seconds_on_16_CPUs": 50, "crystals": ["Ta₃N₅ is indexed in Cmcm, with a = 3.869 Å, b = 10.242 Å, c = 10.269 Å, as DFT relaxed it. It started from the Crystallography Open Database's entry 1005006, which PET-MAD relaxed first."], "structure_relaxed_by_PET_MAD": {"cell_angstrom": [[-10.269, 0.0, 0.0], [0.0, -10.948, 0.0], [0.0, 0.0, 28.673]], "elements": ["N", "N", "N", "N", "N", "N", "Ta", "Ta", "Ta", "Ta", "Ta", "Ta", "N", "N", "N", "N", "N", "N", "N", "N", "Ta", "Ta", "Ta", "Ta", "Ta", "Ta", "N", "N", "N", "N", "N", "N", "N", "N", "N", "N", "N", "N", "Ta", "Ta", "Ta", "Ta", "Ta", "Ta", "N", "N", "N", "N", "N", "N", "N", "N", "Ta", "Ta", "Ta", "Ta", "Ta", "Ta", "N", "N", "N", "N", "N", "N", "N", "N", "N", "N", "N", "N", "Ta", "Ta", "Ta", "Ta", "Ta", "Ta", "N", "N", "N", "N", "N", "N", "N", "N", "Ta", "Ta", "Ta", "Ta", "Ta", "Ta", "N", "N", "N", "N", "N", "N", "Au", "Au", "Au", "Au", "Au", "Au", "Au", "Au", "Au", "Au", "Au", "Au", "Au", "Au", "Au", "Au", "Au", "Au", "Au", "Au", "Au", "Au", "Au", "Au", "Au", "Au", "Au", "Au", "Au", "Au", "Au", "Au", "Au", "Au", "Au", "Au", "Au", "Au", "Au", "Au", "Au", "Au", "Au", "Au", "Au", "Au", "Au", "Au", "Au", "Au", "Au", "Au"], "positions_angstrom": [[-0.776, -5.438, 5.5], [-0.776, -10.912, 5.5], [-4.36, -5.437, 5.501], [-4.36, -10.912, 5.501], [-7.702, -0.649, 5.829], [-7.702, -6.123, 5.829], [-2.567, -0.796, 6.057], [-2.567, -6.27, 6.057], [-5.754, -1.331, 6.212], [-5.754, -6.806, 6.212], [-9.651, -1.332, 6.213], [-9.651, -6.806, 6.213], [-1.256, -2.356, 6.431], [-1.256, -7.831, 6.431], [-3.881, -2.359, 6.414], [-3.881, -7.834, 6.414], [-9.062, -3.269, 6.679], [-9.062, -8.743, 6.679], [-6.342, -3.267, 6.684], [-6.342, -8.741, 6.684], [-4.527, -4.023, 7.017], [-4.527, -9.497, 7.017], [-0.609, -4.025, 7.02], [-0.609, -9.499, 7.02], [-7.702, -4.616, 7.236], [-7.702, -10.09, 7.236], [-2.568, -5.123, 7.558], [-2.568, -10.597, 7.558], [-9.551, -0.318, 7.774], [-9.551, -5.792, 7.774], [-5.855, -0.319, 7.775], [-5.855, -5.794, 7.775], [-0.764, -3.889, 9.109], [-0.764, -9.363, 9.109], [-4.371, -3.889, 9.109], [-4.371, -9.363, 9.109], [-7.702, -4.581, 9.326], [-7.702, -10.056, 9.326], [-2.568, -4.945, 9.588], [-2.568, -10.419, 9.588], [-5.751, -0.095, 9.769], [-5.751, -5.569, 9.769], [-9.652, -0.095, 9.769], [-9.652, -5.569, 9.769], [-1.223, -0.923, 10.082], [-1.223, -6.397, 10.082], [-3.912, -0.923, 10.082], [-3.912, -6.397, 10.082], [-9.046, -1.827, 10.392], [-9.047, -7.299, 10.398], [-6.356, -1.828, 10.395], [-6.358, -7.301, 10.396], [-4.518, -2.662, 10.674], [-4.518, -8.138, 10.683], [-0.613, -2.665, 10.675], [-0.618, -8.138, 10.68], [-7.704, -3.286, 10.895], [-7.703, -8.76, 10.894], [-2.564, -3.655, 11.156], [-2.57, -9.12, 11.151], [-9.503, -4.322, 11.378], [-9.507, -9.792, 11.379], [-5.899, -4.321, 11.378], [-5.905, -9.794, 11.38], [-0.76, -2.418, 12.721], [-0.768, -7.897, 12.73], [-4.362, -2.427, 12.718], [-4.385, -7.9, 12.742], [-7.71, -3.119, 12.963], [-7.704, -8.583, 12.97], [-2.553, -3.58, 13.217], [-2.57, -9.058, 13.226], [-5.75, -4.207, 13.428], [-5.761, -9.667, 13.444], [-9.641, -4.203, 13.44], [-9.652, -9.666, 13.44], [-1.209, -4.963, 13.75], [-1.207, -10.427, 13.789], [-3.918, -4.967, 13.785], [-3.925, -10.445, 13.727], [-9.025, -0.421, 13.978], [-9.03, -5.875, 14.066], [-6.373, -0.401, 14.052], [-6.368, -5.894, 14.03], [-4.492, -1.36, 14.286], [-4.49, -6.833, 14.316], [-0.619, -1.361, 14.293], [-0.62, -6.836, 14.307], [-7.692, -1.899, 14.47], [-7.694, -7.387, 14.488], [-2.565, -2.061, 14.697], [-2.567, -7.594, 14.739], [-9.504, -2.809, 14.989], [-9.526, -8.292, 14.978], [-5.889, -2.815, 14.936], [-5.919, -8.305, 15.018], [-15.254, -6.706, 17.12], [-8.958, -7.655, 17.067], [-6.569, -9.392, 16.92], [-12.916, -8.513, 16.842], [-10.601, -10.32, 17.003], [-8.199, -11.811, 17.12], [-5.823, -13.572, 17.084], [-14.498, -11.021, 16.995], [-12.191, -12.777, 16.914], [-9.782, -14.556, 16.991], [-7.382, -5.21, 17.091], [-13.703, -15.314, 17.084], [-11.369, -5.979, 17.055], [-5.448, -4.661, 19.115], [-9.4, -5.553, 19.069], [-7.027, -7.278, 19.082], [-13.311, -6.408, 19.118], [-10.994, -8.12, 19.044], [-8.59, -9.742, 19.053], [-6.199, -11.393, 19.05], [-14.875, -8.894, 19.024], [-12.562, -10.557, 19.001], [-10.262, -12.309, 19.027], [-7.837, -13.946, 19.082], [-14.117, -13.1, 19.073], [-11.744, -14.778, 19.065], [-15.325, -6.776, 21.123], [-9.006, -7.618, 21.123], [-6.636, -9.303, 21.123], [-12.955, -8.461, 21.123], [-10.586, -10.145, 21.123], [-8.216, -11.829, 21.123], [-5.846, -13.514, 21.123], [-14.535, -10.987, 21.123], [-12.165, -12.672, 21.123], [-9.796, -14.356, 21.123], [-7.426, -5.092, 21.123], [-13.745, -15.198, 21.123], [-11.375, -5.934, 21.123], [-5.451, -4.671, 23.173], [-9.401, -5.513, 23.173], [-7.031, -7.197, 23.173], [-13.35, -6.355, 23.173], [-10.98, -8.039, 23.173], [-8.611, -9.724, 23.173], [-6.241, -11.408, 23.173], [-14.93, -8.882, 23.173], [-12.56, -10.566, 23.173], [-10.19, -12.25, 23.173], [-7.821, -13.935, 23.173], [-14.14, -13.093, 23.173], [-11.77, -14.777, 23.173]]}, "structure_relaxed_by_DFT": {"cell_angstrom": [[-10.269, 0.0, 0.0], [0.0, -10.948, 0.0], [0.0, 0.0, 28.673]], "elements": ["N", "N", "N", "N", "N", "N", "Ta", "Ta", "Ta", "Ta", "Ta", "Ta", "N", "N", "N", "N", "N", "N", "N", "N", "Ta", "Ta", "Ta", "Ta", "Ta", "Ta", "N", "N", "N", "N", "N", "N", "N", "N", "N", "N", "N", "N", "Ta", "Ta", "Ta", "Ta", "Ta", "Ta", "N", "N", "N", "N", "N", "N", "N", "N", "Ta", "Ta", "Ta", "Ta", "Ta", "Ta", "N", "N", "N", "N", "N", "N", "N", "N", "N", "N", "N", "N", "Ta", "Ta", "Ta", "Ta", "Ta", "Ta", "N", "N", "N", "N", "N", "N", "N", "N", "Ta", "Ta", "Ta", "Ta", "Ta", "Ta", "N", "N", "N", "N", "N", "N", "Au", "Au", "Au", "Au", "Au", "Au", "Au", "Au", "Au", "Au", "Au", "Au", "Au", "Au", "Au", "Au", "Au", "Au", "Au", "Au", "Au", "Au", "Au", "Au", "Au", "Au", "Au", "Au", "Au", "Au", "Au", "Au", "Au", "Au", "Au", "Au", "Au", "Au", "Au", "Au", "Au", "Au", "Au", "Au", "Au", "Au", "Au", "Au", "Au", "Au", "Au", "Au"], "positions_angstrom": [[-0.776, -5.438, 5.5], [-0.776, -10.912, 5.5], [-4.36, -5.437, 5.501], [-4.36, -10.912, 5.501], [-7.702, -0.649, 5.829], [-7.702, -6.123, 5.829], [-2.567, -0.796, 6.057], [-2.567, -6.27, 6.057], [-5.754, -1.331, 6.212], [-5.754, -6.806, 6.212], [-9.651, -1.332, 6.213], [-9.651, -6.806, 6.213], [-1.256, -2.356, 6.431], [-1.256, -7.831, 6.431], [-3.881, -2.359, 6.414], [-3.881, -7.834, 6.414], [-9.062, -3.269, 6.679], [-9.062, -8.743, 6.679], [-6.342, -3.267, 6.684], [-6.342, -8.741, 6.684], [-4.527, -4.023, 7.017], [-4.527, -9.497, 7.017], [-0.609, -4.025, 7.02], [-0.609, -9.499, 7.02], [-7.702, -4.616, 7.236], [-7.702, -10.09, 7.236], [-2.568, -5.123, 7.558], [-2.568, -10.597, 7.558], [-9.551, -0.318, 7.774], [-9.551, -5.792, 7.774], [-5.855, -0.319, 7.775], [-5.855, -5.794, 7.775], [-0.764, -3.889, 9.109], [-0.764, -9.363, 9.109], [-4.371, -3.889, 9.109], [-4.371, -9.363, 9.109], [-7.702, -4.581, 9.326], [-7.702, -10.056, 9.326], [-2.568, -4.945, 9.588], [-2.568, -10.419, 9.588], [-5.751, -0.095, 9.769], [-5.751, -5.569, 9.769], [-9.652, -0.095, 9.769], [-9.652, -5.569, 9.769], [-1.223, -0.923, 10.082], [-1.223, -6.397, 10.082], [-3.912, -0.923, 10.082], [-3.912, -6.397, 10.082], [-9.042, -1.83, 10.38], [-9.046, -7.303, 10.382], [-6.358, -1.83, 10.387], [-6.361, -7.303, 10.38], [-4.523, -2.659, 10.69], [-4.525, -8.132, 10.693], [-0.607, -2.657, 10.683], [-0.613, -8.133, 10.695], [-7.702, -3.27, 10.907], [-7.704, -8.741, 10.902], [-2.566, -3.631, 11.132], [-2.573, -9.099, 11.13], [-9.508, -4.321, 11.359], [-9.512, -9.795, 11.362], [-5.898, -4.327, 11.363], [-5.904, -9.796, 11.361], [-0.749, -2.456, 12.711], [-0.759, -7.936, 12.727], [-4.38, -2.473, 12.72], [-4.407, -7.939, 12.73], [-7.709, -3.152, 12.947], [-7.712, -8.603, 12.941], [-2.555, -3.576, 13.201], [-2.571, -9.061, 13.207], [-5.742, -4.209, 13.412], [-5.745, -9.675, 13.414], [-9.66, -4.205, 13.41], [-9.672, -9.663, 13.418], [-1.216, -4.986, 13.734], [-1.216, -10.458, 13.76], [-3.917, -4.995, 13.762], [-3.928, -10.47, 13.728], [-9.031, -0.432, 13.961], [-9.036, -5.906, 14.004], [-6.378, -0.439, 13.977], [-6.372, -5.905, 14.024], [-4.509, -1.36, 14.292], [-4.483, -6.827, 14.308], [-0.617, -1.361, 14.284], [-0.61, -6.825, 14.309], [-7.696, -1.917, 14.461], [-7.686, -7.416, 14.468], [-2.566, -2.128, 14.658], [-2.582, -7.653, 14.686], [-9.512, -2.85, 14.95], [-9.516, -8.324, 14.961], [-5.906, -2.852, 14.927], [-5.932, -8.36, 14.98], [-15.184, -6.713, 17.068], [-8.936, -7.663, 17.025], [-6.534, -9.426, 16.892], [-12.881, -8.549, 16.825], [-10.6, -10.398, 16.921], [-8.149, -11.822, 17.058], [-5.738, -13.496, 17.047], [-14.446, -11.022, 16.912], [-12.163, -12.798, 16.863], [-9.711, -14.622, 16.938], [-7.326, -5.261, 17.012], [-13.666, -15.307, 17.039], [-11.354, -6.014, 16.982], [-5.43, -4.658, 19.017], [-9.358, -5.57, 18.991], [-6.976, -7.3, 18.99], [-13.267, -6.413, 19.048], [-10.955, -8.144, 18.944], [-8.578, -9.76, 18.959], [-6.163, -11.387, 18.988], [-14.842, -8.901, 18.937], [-12.531, -10.569, 18.942], [-10.208, -12.338, 18.95], [-7.797, -13.968, 18.968], [-14.063, -13.116, 18.985], [-11.701, -14.798, 18.97], [-15.29, -6.796, 20.99], [-8.97, -7.638, 20.99], [-6.6, -9.323, 20.99], [-12.92, -8.481, 20.99], [-10.55, -10.165, 20.99], [-8.18, -11.849, 20.99], [-5.81, -13.534, 20.99], [-14.5, -11.007, 20.99], [-12.13, -12.692, 20.99], [-9.76, -14.376, 20.99], [-7.39, -5.112, 20.99], [-13.71, -15.218, 20.99], [-11.34, -5.954, 20.99], [-5.415, -4.691, 23.04], [-9.365, -5.533, 23.04], [-6.995, -7.217, 23.04], [-13.315, -6.375, 23.04], [-10.945, -8.059, 23.04], [-8.575, -9.744, 23.04], [-6.205, -11.428, 23.04], [-14.894, -8.902, 23.04], [-12.525, -10.586, 23.04], [-10.155, -12.27, 23.04], [-7.785, -13.955, 23.04], [-14.105, -13.113, 23.04], [-11.735, -14.797, 23.04]]}, "run_times": ["search of a film's placings with PET-MAD (148 atoms): 123 s on 16 vCPUs (AMD EPYC).", "r²SCAN+rVV10 relaxation of a slab, 5 runs (52 to 148 atoms): 81 to 621 s each on 16 vCPUs (AMD EPYC, Intel Xeon).", "r²SCAN+rVV10 levels of a slab (148 atoms): 353 s on 16 vCPUs (Intel Xeon)."]}